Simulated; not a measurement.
{"formula": "Mg4Te3Se", "space_group": "P-4m2", "property": "effective masses", "method": {"name": "r²SCAN+rVV10 without spin–orbit coupling or phonons, as the bare bands' conductivity masses, averaged over each edge's carriers at 300 K", "program": "The DFT code and BoltzTraP2 26.3.1", "known_error": "In our tests against HSE06 with spin–orbit coupling, r²SCAN's mean masses were 8% off for the electrons of 12 semiconductors and 13% off for the holes of nine, which were mostly too light."}, "notes": ["A carrier's mass is the harmonic mean over directions.", "The distance to the next band is the least at one k-point, among the states within 0.1 eV of the edge.", "Spin–orbit coupling on its heavy atoms can change the masses markedly.", "Spin–orbit coupling splits a degenerate valence top, and can make the holes' density-of-states mass lighter.", "The remaining notes are on the crystal's structure and ground state.", "The gap in r²SCAN+rVV10 is typically 20 to 30% too narrow, by our tests.", "With spin–orbit coupling a gap in r²SCAN+rVV10 is usually too narrow, so it needn't be nearer the real one than the gap without."], "values": {"electron_mass_mₑ": 0.26, "electron_masses_by_direction_mₑ": {"in the ab plane": 0.26, "along c": 0.26}, "electron_density_of_states_mass_mₑ": 0.25, "effective_density_of_conduction_states_at_300_K_per_cm3": 3.2e+18, "conduction_bottom_at": "Γ", "distance_to_the_next_conduction_band_eV": 0.57, "hole_mass_mₑ": 1.0, "hole_masses_by_direction_mₑ": {"in the ab plane": 0.81, "along c": 2.0}, "hole_density_of_states_mass_mₑ": 3.0, "effective_density_of_valence_states_at_300_K_per_cm3": 1.3e+20, "valence_top_at": "Γ", "distance_to_the_next_valence_band_eV": 0.0}, "structure": {"cell": {"a": 4.474, "c": 12.545}, "sites": [["Mg", "2g", 0, 0.5, 0.1313], ["Mg", "2g", 0, 0.5, 0.6075], ["Te", "1a", 0, 0, 0], ["Te", "2f", 0.5, 0.5, 0.2622], ["Se", "1d", 0, 0, 0.5]], "relaxed_in": "r²SCAN+rVV10", "starting_structure": "a calculated one from the Materials Project"}, "ground_state": {"method": "r²SCAN+rVV10", "program": "dft", "energy_above_hull_meV_per_atom": 19, "magnetic_order": "none"}, "notes_on_the_results": {"notes": ["Two bands meet at the valence top."]}, "run_times": {"this_property": ["r²SCAN+rVV10 single point with band energies, 2 runs (8 atoms, 36 k-points): 14 s (bands at 1 k-point) and 15 s (bands at 30 k-points) on 4 vCPUs.", "r²SCAN+rVV10 single point with band energies, 5 runs (8 atoms, 36 k-points): from 17 s (bands at 116 k-points) to 41 s (bands at 320 k-points) on 16 vCPUs, summing to 2.6 min.", "BoltzTraP2, band interpolation and Boltzmann transport (8 atoms, 5 bands, 616 irreducible k-points): 14 s on 4 vCPUs (AMD EPYC).", "Together these used 44 vCPU-minutes."]}}